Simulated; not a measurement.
{"formula": "Sc2Hf3ZrN6", "space_group": "C2/m", "property": "orbital make-up of the electronic states", "method": {"name": "r²SCAN, with Löwdin's projections of the states", "program": "our DFT code", "known_error": "In our tests on 61 crystals, our DFT code and VASP agreed within 0.05 eV on a centre and 1 point on a share nine times in ten, but another choice of orbitals often changes a share by 10 to 60% of itself, and typically moves a centre by 0.1 eV, or by 0.3 for an early metal's d and 0.7 for a metal's p."}, "notes": ["Our DFT code projects the states on free atoms' orbitals, made orthogonal by Löwdin's method, and our own script averages over energy, so counts and shares are approximate.", "A shell's centre is the mean energy of the middle 80% of its filled states, over all its element's atoms, and its marks are the means around their 10% and 90% points. Its count includes its share of the bonds, so a formally empty shell has one too.", "What a shell has below the lowest energy that is counted, as in the 2s bands of N, O and F, is left out, so its count can be short.", "Energies are from the Fermi level, and states are counted down to −12 eV. A shell may have gaps between its marks, so its centre is a mean and needn't be a level. Weight in a distant band can pull a mark far out, and the centre too.", "Densities of states are of both spins, and are converged to about 5%, except beside narrow peaks and in dips. Those at the Fermi level are averaged over about 0.1 eV, so beside a steep edge they take in its tail.", "The rest of the states lies in shells that aren't named, such as most elements' outer s, or in no orbital, as between the atoms. Most metals' empty p shells aren't projected on, so their neighbours' counts and shares take in part of that weight.", "The d shell of Sc is wide enough to take in part of the neighbours' states, so its weight in the filled states and at the Fermi level can be too high.", "These states are calculated without spin–orbit coupling, which would split Hf 5d."], "structure": {"cell": {"a": 5.541, "b": 9.604, "c": 5.54, "beta": 109.48}, "sites": [["Sc", "4g", 0, 0.1672, 0], ["Hf", "2c", 0, 0, 0.5], ["Hf", "4h", 0, 0.3316, 0.5], ["Zr", "2b", 0, 0.5, 0], ["N", "4i", 0.2494, 0, 0.2568], ["N", "8j", 0.247, 0.1683, 0.7456]], "relaxed_in": "r²SCAN", "starting_structure": "a calculated one from the Alexandria database"}, "values": {"filled_shells": {"Sc 3d": {"electrons_per_atom": 1.6, "centre_eV": -4.18, "lower_mark_eV": -6.6, "upper_mark_eV": -0.6}, "Hf 5d": {"electrons_per_atom": 2.3, "centre_eV": -4.81, "lower_mark_eV": -7.1, "upper_mark_eV": -0.7}, "Zr 4d": {"electrons_per_atom": 2.5, "centre_eV": -4.22, "lower_mark_eV": -6.9, "upper_mark_eV": -0.5}, "N 2p": {"electrons_per_atom": 4.2, "centre_eV": -5.27, "lower_mark_eV": -6.9, "upper_mark_eV": -3.8}}, "states_at_the_fermi_level_per_eV_per_atom": 0.25, "mean_states_per_eV_per_atom_in_ranges_from_the_fermi_level": {"−1.5 to 0 eV": 0.18, "−0.3 to 0 eV": 0.23, "0 to 0.3 eV": 0.27, "0 to 1.5 eV": 0.33}, "shares_at_the_fermi_level_percent": {"Hf 5d": 38, "Zr 4d": 21, "Sc 3d": 20, "N 2p": 17, "the rest": 3}, "states_at_the_fermi_level_per_eV_per_atom_of_its_element": {"Sc 3d": 0.31, "Hf 5d": 0.39, "Zr 4d": 0.64, "N 2p": 0.087}}, "ground_state": {"method": "r²SCAN", "program": "our DFT code", "energy_above_hull_meV_per_atom": 13, "magnetic_order": "none"}, "notes_on_the_results": {"notes": ["Within 1.5 eV of the Fermi level the density of states, per eV and atom and averaged over about 0.1 eV, is highest (0.41) at the upper end of that range. Within 1.5 eV of the Fermi level it is lowest (0.10) at the lower end of that range."]}, "run_times": {"this_property": ["Our DFT code, r²SCAN single point with density of states (12 atoms, 448 k-points, 2,548-point k-mesh for the density of states): 50 s on 16 vCPUs (AMD EPYC)."]}}